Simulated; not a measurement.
{"formula": "PbCo(SO4)2", "space_group": "C2/m", "property": "band gap", "method": {"name": "HSE06, without phonons or spin–orbit coupling, but for the values that name the coupling", "program": "dft", "known_error": "In our tests on 44 magnetic insulators of 3d metals, HSE06 missed the measured gap, mostly an edge of absorption, by 0.7 eV on average, and was usually too wide."}, "notes": ["Whether the gap is direct is judged in the zone of the magnetic cell, which is twice as large as the crystal's primitive cell and folds its bands.", "Excitations within a partly filled d shell can absorb light far below this gap.", "That is with the moments along c, and is only an estimate, since a magnet's band edges may be other states in the two methods.", "The remaining notes are on the crystal's structure and ground state.", "r²SCAN+U can choose the wrong magnetic order, or give one to a crystal that really has none."], "values": {"band_gap_eV": 4.8, "gap_type": "indirect, but nearly direct", "least_direct_gap_eV": 4.81, "band_gap_with_spin_orbit_eV": 4.76, "sizes_of_the_largest_moments_within_atomic_spheres_μB": {"Co": 2.65}}, "structure": {"cell": {"a": 8.149, "b": 5.247, "c": 7.468, "beta": 93.25}, "sites": [["Pb", "2a", 0, 0, 0], ["Co", "2c", 0, 0, 0.5], ["S", "4i", 0.3705, 0, 0.719], ["O", "4i", 0.2459, 0, 0.5723], ["O", "4i", 0.3045, 0, 0.8998], ["O", "8j", 0.0232, 0.2687, 0.2932]], "relaxed_in": "r²SCAN+U (U = 2.3 eV on Co)", "starting_structure": "a calculated one from the Alexandria database"}, "ground_state": {"method": "r²SCAN+U", "program": "dft", "energy_above_hull_meV_per_atom": 10, "band_gap_eV": 3.59, "band_gap_with_spin_orbit_eV": 3.55, "magnetic_order": "antiferromagnetic"}, "notes_on_the_results": {"notes": ["The gap with spin–orbit coupling is HSE06's, less the 0.04 eV that the coupling takes from the gap in r²SCAN+U on this structure."]}, "run_times": {"this_property": ["HSE06 single point with band energies (24 atoms, 18 k-points, bands at 6 k-points, spin-polarised): 56 s on 16 vCPUs (Intel Xeon)."]}}